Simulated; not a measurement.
{"formula": "ZnTe", "space_group": "F-43m", "property": "the electronic permittivity and Born charges in a chosen functional, on the same structure", "method": {"name": "the electrons' response, starting from the crystal as relaxed in r²SCAN+rVV10", "program": "our DFT code", "settings": {"functional": "r2scan"}, "run_in": "r²SCAN", "as_run": ["Our DFT code calculated the response to a field by perturbation theory in r²SCAN, on the structure from r²SCAN+rVV10."], "by_quantity": ["birefringence: r²SCAN, on the structure from r²SCAN+rVV10, of the electrons alone, at long wavelengths; in size", "electronic permittivity: r²SCAN, on the structure from r²SCAN+rVV10", "refractive index: r²SCAN, on the structure from r²SCAN+rVV10, of the electrons alone, at long wavelengths"], "in_general": "Perturbation theory in the chosen functional, with no U, gives the electrons' response to a uniform field, with local fields and exchange and correlation. The structure and magnetic order stay the ground state's, so a difference between functionals is the electrons' alone. Against about 20 crystals' measurements, the mean permittivity in PBEsol was typically 10% high, in r²SCAN 4% high and in HSE06 2% off, more at narrow gaps. Our DFT code, or in a repeat VASP, gives the permittivity and the Born charges, and our own scripts impose the crystal's symmetry and the charges' sum rule, and take square roots for the indices."}, "notes": ["Our DFT code calculated the response to a field by perturbation theory in r²SCAN, on the structure from r²SCAN+rVV10."], "structure": {"cell": {"a": 6.082}, "sites": [["Zn", "4a", 0, 0, 0], ["Te", "4c", 0.25, 0.25, 0.25]], "relaxed_in": "r²SCAN+rVV10", "starting_structure": "a measured one from the Crystallography Open Database"}, "values": {"electronic_permittivity_in_r²SCAN": 7.83, "refractive_index_in_r²SCAN": 2.798, "birefringence_in_r²SCAN": 0}, "notes_on_the_results": {"notes": ["Electronic permittivity ε∞, with the ions held: 7.83. Well below the gap and above the vibrations, the mean gives a refractive index of 2.798.", "Born charges in e, as means over directions: Zn +2.00, Te −2.00."]}, "run_times": {"this_calculation": ["Our DFT code, r²SCAN single point (2 atoms, 7×7×7 k-mesh): 1 s on 4 vCPUs (Intel Xeon).", "Our DFT code, r²SCAN DFPT permittivity and Born charges with their ground state (2 atoms, 7×7×7 k-mesh, 8×8×8 k-mesh for the field's response in a reduced basis): 26 s on 4 vCPUs (Intel Xeon).", "Together these used 1.8 vCPU-minutes."]}}